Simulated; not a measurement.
{"formula": "Li3GdP2", "space_group": "P-3m1", "property": "effective masses", "method": {"name": "r²SCAN without spin–orbit coupling or phonons, as the bare bands' conductivity masses, averaged over each edge's carriers at 300 K", "program": "The DFT code and BoltzTraP2 26.3.1", "known_error": "We have no test on magnets, whose masses depend strongly on the functional."}, "notes": ["A carrier's mass is the harmonic mean over directions.", "The distance to the next band is the least at one k-point, among the states within 0.1 eV of the edge.", "Spin–orbit coupling on its heavy atoms can change the masses markedly.", "The moments are held in their order, which a real crystal may have lost at 300 K. Another order, even of nearly the same energy, can halve or double a heavy mass.", "The remaining notes are on the crystal's structure and ground state.", "r²SCAN can choose the wrong magnetic order, or give one to a crystal that really has none."], "caution": "The crystal's structure or ground state is in some doubt; see the notes after the results.", "structure": {"cell": {"a": 4.127, "c": 6.664}, "sites": [["Li", "1a", 0, 0, 0], ["Li", "2d", "1/3", "2/3", 0.1445], ["Gd", "1b", 0, 0, 0.5], ["P", "2d", "1/3", "2/3", 0.7541]], "relaxed_in": "r²SCAN", "starting_structure": "a calculated one, made by putting other elements into a structure from the Materials Project or the Crystallography Open Database and relaxing it with the learned potential PET-OMat"}, "values": {"electron_mass_mₑ": 0.37, "electron_masses_by_direction_mₑ": {"in the ab plane": 0.3, "along c": 0.67}, "electron_density_of_states_mass_mₑ": 1.0, "effective_density_of_conduction_states_at_300_K_per_cm3": 2.6e+19, "distance_to_the_next_conduction_band_of_its_spin_eV": 0.54, "hole_mass_mₑ": 0.47, "hole_masses_by_direction_mₑ": {"in the ab plane": 1.4, "along c": 0.2}, "hole_density_of_states_mass_mₑ": 0.82, "effective_density_of_valence_states_at_300_K_per_cm3": 1.9e+19, "distance_to_the_next_valence_band_of_its_spin_eV": 0.06}, "ground_state": {"method": "r²SCAN", "program": "dft", "energy_above_hull_meV_per_atom": 0, "magnetic_order": "antiferromagnetic", "kind_of_order_is_decided_in_this_method": false}, "notes_on_the_results": {"notes": ["The magnetic cell is twice as large as the crystal's primitive cell. That folds the bands, so the next band can be the same one, brought from another wavevector.", "The remaining notes are on the crystal's structure and ground state.", "The magnetic order is undecided, since the lowest states are too close to rank with confidence.", "The gap depends on the order: in r²SCAN and on the same k-points, another state, with a net moment of 7.0 μB per formula unit, has a gap that is 0.32 eV narrower.", "At its size, the gap in r²SCAN is typically 20 to 40% too narrow, by our tests, and can be under half the real one."]}, "run_times": {"this_property": ["r²SCAN single point with band energies, 6 runs (12 atoms, 225 k-points, spin-polarised): from 5 s (bands at 12 k-points) to 31 s (bands at 320 k-points) on 16 vCPUs, summing to 1.9 min.", "BoltzTraP2, band interpolation and Boltzmann transport (12 atoms, 8 bands, 442 irreducible k-points): 48 s on 4 vCPUs (Intel Xeon).", "Together these used 34 vCPU-minutes."]}}